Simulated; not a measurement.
{"formula": "BaAg2O2", "space_group": "I4_1/amd", "property": "relaxed structure and formation energy", "method": {"name": "r²SCAN", "program": "dft", "known_error": "On oxides and halides in our tests, it missed measured formation enthalpies by 0.07 eV per atom and volumes by 1% on average. Its competing phases and elements may have used any of our builds. Put on one zero, their energies agreed within 0.13 meV per atom in nine of ten, but about one magnetic run in fifty ended in another state."}, "notes": ["The hull is built from a list of measured and predicted phases of these elements, in the same method. Most of those were relaxed by a learned potential and then loosely by DFT, which in a few left the potential's cell as it was.", "In our tests the cohesive energies of 22 transition metals missed by 0.4 eV per atom on average, and a compound carries its elements' errors in proportion.", "The formation energy is relative to fcc Ag, bcc Ba and O₂ molecules.", "Our list of phases has no other structure of this formula, so none was compared.", "The relaxed crystal is itself among the listed phases, one from the Materials Project.", "r²SCAN puts Cu's and Ag's filled d levels too high, so such a compound's gap is typically 0.8 to 1.5 eV too narrow, and can close."], "values": {"formation_energy_eV_per_atom": -1.279, "energy_above_hull_meV_per_atom": 17, "cohesive_energy_eV_per_atom": 3.97, "band_gap_eV": 2.17, "gap_is_direct": true, "least_direct_gap_eV": 2.17, "density_g_per_cm3": 6.9, "volume_Å3_per_atom": 18.54, "magnetic_order": "none", "dimensions_of_bonding": 3, "is_polar": false, "nearest_neighbours_Å": {"Ag–O": 2.08, "Ba–O": 2.58}, "neighbours": {"Ag": "2 O at 2.08 Å (180° apart) and 2 Ag at 2.93 Å", "Ba": "6 O (2 at 2.58 and 4 at 2.93 Å, the nearest two 180° apart) [BaO₆ octahedron, uneven bonds]", "O": "2 Ag at 2.08 Å (90° apart) and 3 Ba (1 at 2.58 and 2 at 2.93 Å)"}, "shortest_distances_of_other_pairs_Å": {"Ag–Ba": 3.54, "Ba–Ba": 3.99}, "lowest_mixture_of_other_formulas": [{"formula": "BaAgO2", "space_group": "P4/mmm", "share_of_atoms": 0.8, "formation_energy_eV_per_atom": -1.62, "structure_is_from": "the Materials Project"}, {"formula": "Ag", "share_of_atoms": 0.2}], "energy_above_that_mixture_meV_per_atom": 17}, "structure": {"origin_choice": 2, "cell": {"a": 5.856, "c": 10.812}, "sites": [["Ag", "8c", 0, 0, 1], ["Ba", "4b", 0, 0.25, 0.375], ["O", "8e", 0, 0.25, 0.1363]], "relaxed_in": "r²SCAN", "before_relaxation": {"source": "a calculated one from the Open Quantum Materials Database", "space_group": "C2/c", "cell": {"a": 8.802, "b": 8.608, "c": 6.578, "beta": 128.65}, "sites": [["Ag", "4a", 0, 0, 0], ["Ag", "4c", 0.25, 0.25, 0], ["Ba", "4e", 0, 0.3724, 0.25], ["O", "8f", 0.2187, 0.4139, 0.7425]]}}, "notes_on_the_results": {"notes": ["DFT reaches this structure both by itself and after a learned potential has taken the relaxation's first steps. No distortion of lower symmetry was looked for, except any that an order of spins or orbitals brings, so the crystal may be unstable against one.", "The crystal's relaxation began in space group C2/c with 10 atoms in the primitive cell, and ended within 0.03 Å of the higher symmetry of space group I4_1/amd.", "Through its 6 O, Ba shares edges with 4 Ba, and corners with 4 Ba (Ba–O–Ba 175°). That count leaves out Ag.", "No moments survive from a start with parallel spins.", "The band gap is direct, at Γ."]}, "run_times": {"relaxation_and_ground_state": ["The learned potential PET-MAD, first guess at the structure, which DFT may not use (10 atoms): 21 s on 4 vCPUs (AMD EPYC).", "r²SCAN single point, 2 runs (10 atoms, spin-polarised): 14 s (48 k-points) and 16 s (60 k-points) on 4 vCPUs (AMD EPYC).", "r²SCAN relaxation, 3 runs (10 atoms): from 10 s (32 k-points, 2 steps) to 19 s (60 k-points, 7 steps) on 4 vCPUs (AMD EPYC), summing to 42 s.", "r²SCAN relaxation (10 atoms, 200 k-points, 2 steps): 12 s on 16 vCPUs (AMD EPYC).", "r²SCAN single point with band energies (10 atoms, 60 k-points, bands at 116 k-points): 9 s on 16 vCPUs (AMD EPYC).", "r²SCAN single point with band energies (10 atoms, 60 k-points, bands at 5 k-points): 10 s on 4 vCPUs (AMD EPYC).", "Together these used 12 vCPU-minutes."]}}